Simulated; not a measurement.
{"formula": "CrN", "space_group": "Fm-3m", "property": "relaxed structure and ground state", "method": {"name": "LDA", "program": "dft", "in_general": "The crystal is relaxed with density functional theory in a plane-wave PAW code, using LDA, the local density approximation, with spin. DFT starts from a learned potential's guess (PET-MAD or PET-OMat) where that lies near the starting structure, and from the starting structure too where the guess goes far. A few collinear magnetic orders are tried wherever a moment survives, and the relaxation keeps the starting symmetry unless such an order lowers it. All this is at 0 K, for perfectly ordered crystals, without zero-point energy, spin–orbit coupling, a Hubbard U or long-range dispersion forces.", "caveats": ["Its PAW files were made for PBE, and in tests two programs' LDA formation energies typically differed by 0.01 eV per atom, and by 0.02 in oxides."]}, "structure": {"cell": {"a": 4.02}, "sites": [["Cr", "4a", 0, 0, 0], ["N", "4b", 0.5, 0.5, 0.5]], "relaxed_in": "LDA", "starting_structure": "a measured one from the Crystallography Open Database", "before_relaxation": {"space_group": "Fm-3m", "cell": {"a": 4.148}, "sites": [["Cr", "4a", 0, 0, 0], ["N", "4b", 0.5, 0.5, 0.5]]}}, "values": {"volume_Å3_per_atom": 8.12, "density_g_per_cm3": 6.75, "formation_energy_eV_per_atom": -0.681, "band_gap_eV": 0.0, "magnetic_order": "antiferromagnetic", "net_spin_moment_μB_per_formula_unit": 0.0, "largest_atomic_spin_moment_μB": 1.65}, "measured": ["Measured at an unlisted temperature: a = 4.148 Å (Nolze et al., Mineralogical Magazine, 2006; COD 9016422). The relaxed volume is 9.0% smaller."], "notes_on_the_results": {"notes": ["Relaxed CrN: space group Fm-3m, 2 atoms in the primitive cell, 8.12 Å³ per atom, 6.75 g/cm³", "Neighbours: Cr has 6 N at 2.01 Å and 12 Cr at 2.84 Å [CrN₆ octahedron]. N has 6 Cr at 2.01 Å.", "Formation energy: −0.681 eV per atom, from bcc Cr (space group Im-3m) and N₂ molecules.", "Magnetism: antiferromagnetic, with no net moment. Spins are opposed in 2/3 of the Cr–Cr pairs at 2.84 Å and in 1/3 at 4.02 Å. The pairs that N bridges at over 140° are Cr–N–Cr at 4.02 Å (180°), 1/3 opposed. The moments within atomic spheres, whose radii are about 0.4 of each atom's shortest bond and so grow with it, are Cr ±1.65 μB.", "This is the lowest state found from 11 collinear starts. On the structure relaxed from parallel spins, rougher runs with fewer k-points give the states these energies in meV per Cr, by the share of Cr–Cr pairs that are opposed: this order (2/3 at 2.82 Å and 1/3 at 3.99 Å), −78; 2/3 at 2.82 Å and none at 3.99 Å, −60; parallel (1.1 μB on Cr), 0; 1/3 at 2.82 Å and 1/3 at 3.99 Å (1.3 μB on Cr), +9.1; half at 2.82 Å and all at 3.99 Å, +13.4. With each relaxed and with the full k-points, this state lies 89 meV per Cr below parallel spins. The list leaves out further states, from +15.7 up.", "This order strains the crystal by up to 0.8%, which is averaged out in the structure above. Before that averaging, Cr has 6 N (2 at 1.99 and 4 at 2.02 Å).", "Band gap (LDA): none, so it is a metal. The density of states at the Fermi level, averaged over about 0.1 eV, is 0.39 per eV per atom."]}, "run_times": {"this_calculation": ["LDA single point, 16 runs: from 1 s (2 atoms, 8×8×8 k-mesh, spin-polarised) to 47 s (8 atoms, 3,456 k-points, spin-polarised) on 4 vCPUs, summing to 2.0 min.", "LDA relaxation, 8 runs (spin-polarised): from 7 s (2 atoms, 5,488 k-points, 5 steps) to 57 s (8 atoms, 600 k-points, 6 steps) on 4 vCPUs (Intel Xeon), summing to 3.9 min.", "LDA relaxation, 2 runs (spin-polarised, 4 steps): 12 s (4 atoms, 6,912 k-points) and 24 s (8 atoms, 3,456 k-points) on 16 vCPUs (Intel Xeon).", "LDA single point with band energies (8 atoms, 3,456 k-points, bands at 301 k-points, spin-polarised): 16 s on 16 vCPUs (Intel Xeon).", "Together these used 37 vCPU-minutes."]}}